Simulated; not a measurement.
{"formula": "BaAgAs", "space_group": "P6_3/mmc", "property": "dielectric response", "method": {"name": "r²SCAN perturbation theory for the field, and r²SCAN+rVV10 finite displacements for the vibrations, at 0 K", "program": "dft", "known_error": "In our tests against measurements, in r²SCAN, electronic permittivities over 5, in transition metals' compounds, were typically 16% too high (12 crystals), and static ones from 20 to 40 were 16% off (20, mostly measured at room temperature)."}, "notes": ["In our tests on crystals that have gaps under 1.5 eV and no Pb or Bi, the electronic permittivity was up to 40% off.", "The indices and the reflectance, at normal incidence, hold well below the gap and above the vibrations, and the polarisability is by Clausius and Mossotti's relation. A single permittivity is a mean over directions, and the single index and the reflectance follow from the mean electronic permittivity. The principal indices are listed lowest first, and the birefringence is their spread.", "Tensors have x along a and y in the plane of a and b, and a Born tensor is that of the atom at its site's listed position, with a row for each direction of the field.", "The listed frequencies are harmonic, at Γ and transverse, with each degenerate set given once. Stability away from Γ wasn't calculated."], "caution": "Some of these results are doubtful; see the notes after them.", "values": {"static_permittivity": 22.3, "electronic_permittivity": 12.6, "ionic_permittivity": 9.72, "refractive_index": 3.55, "principal_refractive_indices": [2.877, 3.837, 3.837], "birefringence": 0.961, "reflectance_below_the_gap": 0.314, "electronic_polarisability_Å3_per_formula_unit": 15.5, "static_permittivity_tensor": [[22.4, 0, 0], [0, 22.4, 0], [0, 0, 22.1]], "electronic_permittivity_tensor": [[14.7, 0, 0], [0, 14.7, 0], [0, 0, 8.28]], "born_charges_e": [{"site": "Ba", "mean": 2.65, "tensor": [[2.42, 0, 0], [0, 2.42, 0], [0, 0, 3.1]]}, {"site": "Ag", "mean": 0.74, "tensor": [[1.24, 0, 0], [0, 1.24, 0], [0, 0, -0.26]]}, {"site": "As", "mean": -3.38, "tensor": [[-3.66, 0, 0], [0, -3.66, 0], [0, 0, -2.83]]}], "infrared_active_frequencies_cm-1": [73, 94, 106, 160], "permittivity_that_each_adds": [2.79, 2.17, 1.84, 2.93], "other_optical_frequencies_cm-1": [67, 70, 79, 110, 126, 165], "highest_polar_longitudinal_frequency_cm-1": 184}, "structure": {"cell": {"a": 4.607, "c": 8.91}, "sites": [["Ba", "2a", 0, 0, 0], ["Ag", "2c", "1/3", "2/3", 0.25], ["As", "2d", "1/3", "2/3", 0.75]], "relaxed_in": "r²SCAN+rVV10", "starting_structure": "a measured one from the Crystallography Open Database"}, "ground_state": {"method": "r²SCAN+rVV10", "program": "dft", "energy_above_hull_meV_per_atom": 0, "magnetic_order": "none"}, "notes_on_the_results": {"notes": ["The least direct gap is only 0.39 eV in r²SCAN, whose gaps are usually too narrow, so the electronic permittivity and the figures that follow from it may be too large. In our tests r²SCAN's ε∞ was 7% above measurement in GaAs, but 29% in Cu₂O, whose band edge has d states.", "Of the 9.72 that the ions add to the mean permittivity, 2.93 comes from the vibration at 160 cm⁻¹ (kinetic energy 67% As and 32% Ag), 2.79 from that at 73 cm⁻¹ (66% As and 33% Ag) and 2.17 from that at 94 cm⁻¹ (56% Ba, 34% Ag and 10% As). The polar vibrations' mean frequency, weighted by what each adds and taken over inverse squares, is 97 cm⁻¹.", "The lowest optical vibration's kinetic energy is 70% Ag and 30% As, and the highest one's 70% As and 30% Ag.", "The structure's symmetry forbids piezoelectricity.", "The remaining notes are on the crystal's structure and ground state.", "In r²SCAN+rVV10, a gap as narrow as this crystal's is often half the real one, or less."]}, "run_times": {"this_property": ["r²SCAN+rVV10 finite-difference Γ-point phonons with their ground state (6 atoms, 320 k-points): 33 s on 16 vCPUs (AMD EPYC).", "r²SCAN DFPT permittivity and Born charges with their ground state (6 atoms, 320 k-points, 320-point k-mesh for the density and further k-points of its own for the field's response): 48 s on 16 vCPUs (AMD EPYC).", "Together these used 22 vCPU-minutes."]}}